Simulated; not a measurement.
{"formula": "SrHI3O9", "space_group": "P2_1/c", "property": "the gap in a hybrid made for molecules, with unscreened exchange at long range", "method": {"name": "a long-range corrected hybrid, starting from the crystal as relaxed in r²SCAN", "program": "dft", "settings": {"hybrid": "CAM-B3LYP"}, "run_in": "CAM-B3LYP", "as_run": ["The DFT code calculated the crystal as relaxed in r²SCAN, with no atom moved, in CAM-B3LYP, which has 19% exact exchange at short range and 65% at long range, with parameters fitted to molecules."], "in_general": "CAM-B3LYP (Yanai et al., 2004) and LC-ωPBE (Vydrov and Scuseria, 2006) lack a crystal's screening. Spin–orbit coupling and zero-point motion are left out. Allowing for those, in our tests CAM-B3LYP's gaps were 1 to 3 eV too wide in semiconductors and main-group oxides, and LC-ωPBE's 4 to 5, reaching 5 and 7 with partly filled d shells. CAM-B3LYP was within about 1 eV in alkali halides and alkaline-earth fluorides. The DFT code gives the levels and the moments. Our own scripts find the band edges, taking levels between the k-mesh's points from a like hybrid of shorter range."}, "notes": ["The DFT code calculated the crystal as relaxed in r²SCAN, with no atom moved, in CAM-B3LYP, which has 19% exact exchange at short range and 65% at long range, with parameters fitted to molecules."], "values": {"band_gap_by_CAM-B3LYP_in_eV": 7.59}, "structure": {"cell": {"a": 7.085, "b": 16.1, "c": 7.385, "beta": 93.13}, "sites": [["Sr", "4e", 0.2401, 0.0437, 0.376], ["H", "4e", 0.0545, 0.63, 0.8138], ["I", "4e", 0.1515, 0.2307, 0.0324], ["I", "4e", 0.2667, 0.5256, 0.3772], ["I", "4e", 0.3814, 0.6859, 0.8641], ["O", "4e", 0.1147, 0.5144, 0.1736], ["O", "4e", 0.1401, 0.1849, 0.259], ["O", "4e", 0.1528, 0.1628, 0.6152], ["O", "4e", 0.1764, 0.0547, 0.0191], ["O", "4e", 0.1785, 0.6114, 0.769], ["O", "4e", 0.2198, 0.7455, 0.4695], ["O", "4e", 0.4094, 0.2213, 0.0129], ["O", "4e", 0.4459, 0.615, 0.0454], ["O", "4e", 0.478, 0.0245, 0.8011]], "relaxed_in": "r²SCAN", "starting_structure": "a calculated one from the Open Quantum Materials Database"}, "notes_on_the_results": {"notes": ["Band gap (CAM-B3LYP): 7.59 eV, direct, at the zone-boundary point k = (0.5, 0, 0). The valence bands are as high at Γ, to within 0.01 eV. r²SCAN's own gap is 3.70 eV, and direct. Here k is in the reciprocal axes of the conventional cell."]}, "run_times": {"this_calculation": ["CAM-B3LYP single point (56 atoms, 8 k-points): 3.1 min on 32 vCPUs (AMD EPYC).", "The DFT code, double-range-separated hybrid single point with band energies (56 atoms, 8 k-points, bands at 4 k-points): 4.9 min on 32 vCPUs (AMD EPYC).", "Together these used 4.3 vCPU-hours."]}}